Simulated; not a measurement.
{"formula": "NaBaClF2", "space_group": "P4mm", "property": "effective masses", "method": {"name": "r²SCAN without spin–orbit coupling or phonons, as the bare bands' conductivity masses, averaged over each edge's carriers at 300 K", "program": "The DFT code and BoltzTraP2 26.3.1", "known_error": "We have no test on bands as narrow as its holes', whose masses depend strongly on the functional, and whose real carriers often hop as small polarons, while in our tests the electrons' masses of 12 semiconductors were 8% off HSE06's."}, "notes": ["A carrier's mass is the harmonic mean over directions.", "The distance to the next band is the least at one k-point, among the states within 0.1 eV of the edge.", "Spin–orbit coupling splits a degenerate valence top, and can make the holes' density-of-states mass lighter.", "Values are capped at 50 mₑ. A heavier mass is only rough, and the interpolation's noise can make it far too light.", "The remaining notes are on the crystal's structure and ground state.", "The gap of a halide in r²SCAN is typically 25 to 35% too narrow, by our tests."], "structure": {"cell": {"a": 4.293, "c": 6.239}, "sites": [["Na", "1a", 0, 0, 0], ["Ba", "1b", 0.5, 0.5, 0.345], ["Cl", "1a", 0, 0, 0.5613], ["F", "2c", 0.5, 0, 0.1206]], "relaxed_in": "r²SCAN", "starting_structure": "a calculated one from the Alexandria database"}, "values": {"electron_mass_mₑ": 0.57, "electron_masses_by_direction_mₑ": {"in the ab plane": 0.58, "along c": 0.55}, "electron_density_of_states_mass_mₑ": 0.56, "effective_density_of_conduction_states_at_300_K_per_cm3": 1.1e+19, "conduction_bottom_at": "Γ", "distance_to_the_next_conduction_band_eV": 0.95, "hole_mass_mₑ": 4.2, "hole_masses_by_direction_mₑ": {"in the ab plane": 2.8, "along c": "over 50"}, "hole_density_of_states_mass_mₑ": 10, "effective_density_of_valence_states_at_300_K_per_cm3": 8.2e+20, "valence_top_at": "Z", "distance_to_the_next_valence_band_eV": 0.0}, "ground_state": {"method": "r²SCAN", "program": "dft", "energy_above_hull_meV_per_atom": 72, "magnetic_order": "none"}, "notes_on_the_results": {"notes": ["The valence band comes within 0.02 eV of its top at Γ too.", "Holes, whose edge lies at Z: 2.80 mₑ in the ab plane and over 320 along c, with a harmonic mean of 4.18. Their band comes within 0.02 eV of that edge at Γ, where the gap counts as direct. Their density-of-states mass, with all bands and valleys, is 10.2 mₑ. Two bands meet at the edge, to within 5 meV."]}, "run_times": {"this_property": ["r²SCAN single point with band energies, 5 runs (5 atoms, 72 k-points): from 9 s (bands at 60 k-points) to 26 s (bands at 320 k-points) on 4 vCPUs (Intel Xeon), summing to 96 s.", "BoltzTraP2, band interpolation and Boltzmann transport (5 atoms, 4 bands, 298 irreducible k-points): 7 s on 4 vCPUs (AMD EPYC).", "Together these used 6.9 vCPU-minutes."]}}